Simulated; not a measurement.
{"formula": "Sr3La(CN2)2F5", "space_group": "Cm", "property": "barrier to an ion's migration", "of": {"ion": "Sr", "charge": 2, "mechanism": "vacancy", "path": "the easiest that leads in all three directions"}, "method": {"name": "r²SCAN in a supercell, on paths from nudged elastic bands in the learned potential PET-MAD", "program": "The DFT code, with UPET 0.3.1 and ASE 3.30 for the paths", "known_error": "For doubly charged ions in crystals without moments we have compared only four barriers with measurements, which plain r²SCAN missed by 0.1 to 0.3 eV, three of them too low."}, "notes": ["The barrier is the least energy, above the lowest form of one isolated vacancy, at which the hops that were found join into one network in three directions. The energy to make the vacancy, its binding to other defects, and zero-point motion are left out.", "The supercell has 75 atoms and repeats every 10.4 Å, with the crystal's lattice held. The vacancy is made by removing Sr²⁺, against a uniform background charge, so no polaron goes with it.", "The potential's own figures and the size corrections come from structures that the learned potential PET-MAD relaxed and DFT didn't. The potential was trained on r²SCAN, and has no notion of charge.", "Each energy has its own size correction, for the strain between the defect and its periodic copies, which the potential finds in a cell of 300 atoms. By a sum over point charges, the charge's interaction with its copies makes the barrier too high by about 0.8 eV divided by the static permittivity, which wasn't calculated.", "The limiting hop is that of DFT's path, and needn't be the one that sets the potential's own barrier.", "An element's sites are numbered in the order in which the structure lists them.", "The search follows a limited number of forms and hops, and can miss a lower path.", "Fixed settings of the search for hops, unless a run says otherwise: BFGS relaxes the defect's forms to 0.015 eV/Å or for 150 steps, whichever comes first. Each hop is first relaxed halfway along, in up to 5 of the roomiest ways past the atoms in between. Only hops that may bear on a barrier, and a few more, get a band, by one of those ways. Another way gets one only if its middle lies below that band's top, so a lower way can be missed. A band starts with 5 to 9 images between its ends, and has springs of 1 eV/Å² and the improved tangent. FIRE moves it to 0.3 eV/Å or for 25 steps, and then, with its top image climbing and looser limits for the others, to 0.04 eV/Å or for 80 steps. A band that passes a resting place is split there. A top image that hasn't settled is then moved on its own, by BFGS. A hop is given up if its ends relax to other places, if over 0.12 eV/Å is left on its top image, or if an atom jumps over 2.2 Å between images. In a larger cell BFGS relaxes each form and saddle to 0.01 eV/Å or for 110 steps, with a saddle kept from moving along its unstable mode, or along its band if none is found. It counts as lost there if its fastest atom's distance to one of its 4 nearest neighbours changes by over 0.3 Å. Any band still running 120 minutes into the search is stopped, and so is any relaxation at 180 minutes.", "Fixed settings of the denser bands in PET-MAD: up to 12 hops that still have no saddle, and may decide the easiest path or the barrier that was asked for, get such bands from two starts, and keep the lower. Those have 7 to 35 images between their ends, whatever number the run has set, and springs of 5 eV/Å². FIRE moves them whole for up to 250 steps, and only then do their top images climb, by BFGS. They are given up 220 minutes into the search, and in this potential the search's other two limits on time are 180 minutes longer than usual.", "Fixed settings of DFT's correction of a hop: it takes up to 10 quasi-Newton steps, which start from the potential's force constants and move no atom over 0.2 Å. They end once the next is predicted to change the energy by under 0.02 eV, or 0.06 after the last that is allowed, and that change is added. A saddle whose first forces reach 0.15 eV/Å (rms) is also tested by a step off it, if any step is left.", "The remaining notes are on the crystal's structure and ground state.", "The gap in r²SCAN is typically 20 to 30% too narrow, by our tests."], "caution": "Some of these results are doubtful; see the notes after them.", "structure": {"cell": {"a": 6.573, "b": 11.541, "c": 6.548, "beta": 119.81}, "sites": [["Sr", "2a", 0, 0, 0], ["Sr", "4b", 0.1735, 0.3418, 0.3314], ["La", "2a", 0.3319, 0, 0.6646], ["C", "4b", 0.1861, 0.2486, 0.8235], ["N", "4b", 0.1132, 0.3363, 0.7015], ["N", "4b", 0.2604, 0.1604, 0.9427], ["F", "2a", 0.4129, 0, 0.3367], ["F", "2a", 0.6592, 0, 0.0682], ["F", "2a", 0.924, 0, 0.5884], ["F", "4b", 0.061, 0.1383, 0.336]], "relaxed_in": "r²SCAN", "starting_structure": "a calculated one from the Materials Project"}, "values": {"barrier_in_all_three_directions_eV": 2.01, "hops_calculated_in_DFT": [{"between": "Sr1 and Sr2", "length_Å": 4.37, "direction": "along ⟨122⟩", "saddle_above_the_lowest_form_eV": 1.94}, {"between": "Sr1 and Sr2", "length_Å": 4.21, "saddle_above_the_lowest_form_eV": 2.01}], "energy_above_the_lowest_form_eV": {"Sr1": 0.0, "Sr2": 0.07}, "neighbours_of_the_moving_ion": {"at_the_limiting_saddle": "2 F at 2.25 to 2.50 Å and 2 N at 2.54 Å", "nearest_other_atom_there": "C at 2.67 Å", "nearest_F_there_had_they_not_moved": "1.84 to 3.12 Å", "nearest_F_when_it_is_on_its_lattice_site": "5 at 2.47 to 2.54 Å"}, "size_correction_in_the_barrier_eV": -0.02, "by_the_learned_potential_alone": {"barrier_in_all_three_directions_eV": 2.08, "energies_along_the_limiting_hop_without_size_correction_eV": [0.0, 0.29, 0.92, 1.51, 2.08, 1.67, 1.14, 0.33, 0.0], "limiting_hop_bows_by_Å": 0.6}}, "ground_state": {"method": "r²SCAN", "program": "dft", "energy_above_hull_meV_per_atom": 0, "magnetic_order": "none"}, "notes_on_the_results": {"notes": ["As the potential relaxes it, without DFT, the vacancy is lowest at Sr1. It is 0.06 eV higher at Sr2.", "The path also needs 1 other kind of hop, with a lower saddle, which this calculation left to the potential.", "On the potential's vacancy and saddle, r²SCAN found forces of 0.20 eV/Å (rms). Relaxing them in r²SCAN moved atoms by up to 0.08 Å. That took 1 step for the vacancy and 1 step for the saddle.", "Of 7 candidate hops, the potential has a finished band for 6. With no correction for the cell's size, it has the limiting hop's top at 2.08 eV. The lowest hops that this calculation left to the potential are one from Sr2 to Sr2, of 3.91 Å in the ab plane, with its top at 0.95 eV; one from Sr2 to Sr2, of 3.65 Å along b, at 1.12 eV; one from Sr1 to Sr2, of 4.16 Å along ⟨2 1 −2⟩, at 2.41 eV. Those with no finished band include one from Sr2 to Sr2, of 6.06 Å, whose roughly relaxed middle lies at 4.35 eV.", "The easiest path, which crosses the crystal along a, takes 0.92 eV, by a calculation that rests partly on structures which only the potential relaxed.", "In the supercell the potential has 0.95 eV for the saddle that limits its own easiest path, and on the same structures, with no atom moved, a second potential, PET-OMat, has 0.85 eV."]}, "run_times": {"this_property": ["The learned potential PET-MAD, relaxations and nudged elastic bands for a vacancy's hops, then single points of the smaller cell in PET-OMat (74 atoms, at least 6 paths, minima and saddles relaxed again with 299 atoms): 33 min on 16 vCPUs (Intel Xeon).", "The learned potential PET-MAD, finite-difference Hessian to precondition DFT's steps, 4 runs (74 atoms): 76 to 95 s each on 4 vCPUs (AMD EPYC), summing to 5.4 min.", "r²SCAN single point, 10 runs (74 atoms, 1 k-point, charged cell): 19 to 22 s each on 4 vCPUs (AMD EPYC), summing to 3.4 min.", "Together these used 9.3 vCPU-hours."]}}